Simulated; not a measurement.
{"material": "Nb₃Ga on 3C-SiC(110)", "family": "contacts to silicon carbide", "design": {"semiconductor": "3C-SiC", "face": "(110)", "contact": "Nb3Ga"}, "name": "Nb₃Ga on 3C-SiC(110)", "semiconductor": "3C-SiC", "semiconductor_face": "(110)", "contact": "Nb3Ga", "contact_structure": "relaxed from COD 1522559", "contact_space_group": "Pm-3n", "spin": "none, so any magnetic order is left out", "terminating_element": null, "segregated_element": null, "method": "Periodic cells of alternating semiconductor and contact, each with two interfaces and its own orientation of the contact, which takes the strain. The learned potential PET-MAD chose each cell's endings and arrangement. Our DFT code then relaxed all but the semiconductor's middle in r²SCAN (PAW, 480 eV). A barrier joins r²SCAN's Fermi level to the bulk's HSE06 band edges through the electrostatic potential in that middle, with spin–orbit coupling in the valence edge. It and the interface energy are means of the cell's two interfaces. The interface energy is against the bulk semiconductor and the strained contact, whose strain energy is the learned potential's, at the chemical potentials given, which are in the middle of any range that is left free, and against the pure element for any added atoms. That with no reservoir has each cell at the potentials that favour it least, of those that the two crystals allow. A relaxation has settled once its forces are under 0.12 eV/Å and the next step promises under 0.03 eV, or once they are under 0.35 eV/Å and two steps have gained under 0.03 eV.", "check_against_measurements": {"summary": "This method failed its comparison with measurements on such contacts. Against 8 published barriers of cleanly laid or reacted contacts on bare 6H-SiC, it was 0.39 eV off (root mean square), and 0.18 eV too high on average. Seven more, on oxygen-covered 3C-SiC, were 0.71 eV too low. Over all 15, the difference between two contacts was 0.51 eV off, which is worse than the 0.41 eV of predicting none, and had the right sign in only 12 of 23 pairs that differ by 0.2 eV or more. Most compounds, and interface energies, are unchecked. The calculated gaps are 0.11 to 0.14 eV under the measured ones in Hara's thesis (Kyoto University). So these values are this method's, and aren't known to be a real contact's.", "properties": {}}, "notes": ["with one cell, the barrier is that of the arrangement found, and another search could give a different one", "every interface is clean and at 0 K; the search lets the outer 3 to 4 Å of each crystal mix, which for a reactive metal can take up most or all of the contact, as that may be only 11 Å thick", "the search is short and can miss the lowest arrangement, and the barriers have no image lowering or band bending", "the k-mesh is shifted to leave out the zone's centre, so states at a band's very edge aren't sampled; a negative barrier means that the Fermi level lies in the band, and its size is rough", "VASP supplied the band edges' small steps from the k-mesh to the true extrema, and the spin–orbit shift"], "caution": "Some of these results are doubtful; see the notes after them.", "electron_barrier_eV": 0.16, "hole_barrier_eV": 2.06, "hse06_band_gap_eV": 2.22, "interface_energy_J_per_m2": 1.52, "interface_energy_with_no_reservoir_J_per_m2": 1.89, "values_are": "means over the cells", "cells_without_a_result": 0, "barrier_standard_error_eV": 0.27, "barrier_standard_error_is": "from the 0.27 eV by which such a contact's cells usually scatter", "chemical_potentials_against_the_elements_eV": {"Si": -0.36, "C": -0.36, "Nb": -0.16, "Ga": -0.47}, "cells": [{"contact_face": "(110)", "contact_strains_percent": [3.3, 3.3], "area_angstrom2": 40.2, "formula": "C45Ga6Nb23Si48", "electron_barrier_eV": 0.16, "hole_barrier_eV": 2.06, "interface_energy_J_per_m2": 1.52, "rough_electron_barriers_at_the_semiconductors_upper_and_lower_faces_from_the_field_in_its_middle_eV": [0.31, 0.01], "k_mesh": [6, 4, 1], "largest_force_eV_per_angstrom": 0.07, "relaxation_settled": true, "thickest_mixed_layer_angstrom": 0.6, "contact_atoms": 29, "contact_atoms_over_3.6_angstrom_from_the_semiconductors": 17, "structure_from_the_learned_potential": {"lattice_angstrom": [[3.079, 4.354, 0.0], [-6.157, 4.354, 0.0], [-2.827, 2.014, 37.136]], "species": ["Nb", "Nb", "Ga", "Ga", "Nb", "Nb", "Nb", "Nb", "Si", "Nb", "Si", "C", "Si", "Si", "C", "C", "C", "C", "Si", "Si", "Si", "C", "Si", "C", "Si", "C", "C", "Si", "C", "C", "C", "Si", "Si", "Si", "Si", "C", "Si", "C", "Si", "C", "Si", "C", "Si", "C", "Si", "C", "Si", "C", "Si", "C", "Si", "C", "Si", "C", "Si", "C", "Si", "C", "Si", "C", "Si", "C", "Si", "C", "Si", "C", "Si", "C", "Si", "C", "Si", "C", "Si", "C", "Si", "C", "Si", "C", "Si", "C", "Si", "C", "Si", "Si", "Si", "C", "C", "C", "C", "Si", "C", "Si", "C", "Si", "Si", "Si", "C", "C", "C", "Si", "Si", "Si", "Nb", "Nb", "Nb", "Nb", "Nb", "Nb", "Ga", "Ga", "Nb", "Nb", "Nb", "Nb", "Nb", "Nb", "Ga", "Ga", "Nb", "Nb", "Nb", "Nb"], "cartesian_positions_angstrom": [[-1.758, 7.034, -16.08], [-4.897, 5.976, -16.074], [-2.627, 4.312, -15.451], [2.091, 4.354, -15.247], [-0.205, 5.87, -14.196], [-0.328, 2.707, -13.914], [-3.254, 6.518, -13.674], [-4.775, 4.316, -13.414], [-2.194, 4.273, -13.053], [1.544, 4.46, -12.558], [-1.495, 6.521, -11.596], [-3.066, 7.58, -11.574], [-4.726, 6.329, -11.556], [-1.549, 2.355, -11.545], [-3.109, 3.394, -11.524], [0.056, 3.251, -11.496], [1.545, 5.415, -10.092], [-1.527, 5.452, -10.023], [-3.064, 8.663, -10.011], [-0.013, 4.362, -10.003], [-3.087, 4.394, -9.967], [-4.635, 5.411, -9.94], [-1.533, 2.17, -8.496], [-0.003, 3.267, -8.476], [-1.533, 6.538, -8.464], [-3.066, 3.262, -8.472], [-3.088, 7.605, -8.469], [1.527, 2.177, -8.44], [-1.538, 1.086, -6.954], [-1.539, 5.445, -6.934], [-4.62, 5.436, -6.92], [-0.004, 4.356, -6.927], [-0.0, -0.004, -6.924], [-3.074, 4.352, -6.919], [-1.539, 6.532, -5.384], [-3.076, 3.263, -5.391], [-4.619, 6.53, -5.38], [-3.08, 7.618, -5.391], [-1.538, 2.175, -5.392], [-0.001, 3.266, -5.395], [-3.079, 4.354, -3.848], [-1.539, 5.442, -3.848], [-6.157, 4.354, -3.848], [-4.618, 5.442, -3.848], [0.0, 4.354, -3.848], [-1.539, 1.088, -3.848], [-1.539, 6.531, -2.309], [-3.079, 3.265, -2.309], [-4.618, 6.531, -2.309], [-3.079, 7.619, -2.309], [-1.539, 2.177, -2.309], [0.0, 3.265, -2.309], [-3.079, 4.354, -0.77], [-1.539, 5.442, -0.77], [-6.157, 4.354, -0.77], [-4.618, 5.442, -0.77], [0.0, 4.354, -0.77], [-1.539, 1.088, -0.77], [-1.539, 6.531, 0.77], [-3.079, 3.265, 0.77], [-4.618, 6.531, 0.77], [-3.079, 7.619, 0.77], [-1.539, 2.177, 0.77], [0.0, 3.265, 0.77], [-3.079, 4.354, 2.309], [-1.539, 5.442, 2.309], [-6.157, 4.354, 2.309], [-4.618, 5.442, 2.309], [0.0, 4.354, 2.309], [-1.539, 1.088, 2.309], [-1.539, 6.531, 3.848], [-3.079, 3.265, 3.848], [-4.618, 6.531, 3.848], [-3.079, 7.619, 3.848], [-1.539, 2.177, 3.848], [0.0, 3.265, 3.848], [-3.08, 4.352, 5.392], [-1.538, 5.438, 5.395], [-6.157, 4.352, 5.381], [-4.619, 5.441, 5.394], [0.001, 4.351, 5.393], [-1.539, 1.086, 5.381], [-1.537, 2.176, 6.907], [1.54, 2.174, 6.932], [-1.541, 6.522, 6.935], [-3.075, 7.609, 6.92], [-3.078, 3.259, 6.94], [-0.003, 3.268, 6.948], [1.547, 5.413, 8.421], [0.002, -0.001, 8.433], [-4.608, 5.41, 8.482], [-3.071, 4.335, 8.484], [-1.558, 5.455, 8.506], [-0.01, 4.36, 8.506], [-1.496, 2.147, 9.919], [1.55, 2.182, 9.981], [-3.129, 7.667, 9.98], [0.005, 3.276, 10.009], [-3.034, 3.231, 10.034], [-1.603, 6.576, 10.052], [2.505, 4.373, 11.514], [-2.442, 4.212, 11.583], [-0.076, 5.818, 11.977], [0.104, 2.509, 12.074], [-3.115, 6.38, 12.878], [-4.615, 4.212, 13.156], [1.478, 4.715, 13.899], [-1.524, 3.573, 13.907], [-0.783, 6.315, 14.744], [0.77, 2.026, 14.803], [-3.058, 7.969, 15.622], [-3.115, 4.734, 15.619], [-0.004, 4.172, 16.563], [-1.546, 1.995, 16.575], [-4.605, 5.785, 17.508], [-1.55, 6.892, 17.498], [-2.333, 4.179, 18.354], [2.319, 4.154, 18.346], [-0.028, 5.806, 19.222], [-0.044, 2.565, 19.148], [-3.072, 6.352, 20.195], [-4.611, 4.144, 20.18]]}, "structure_relaxed_in_r2scan": {"lattice_angstrom": [[3.079, 4.354, 0.0], [-6.157, 4.354, 0.0], [-2.869, 1.918, 37.0]], "species": ["Nb", "Nb", "Ga", "Ga", "Nb", "Nb", "Nb", "Nb", "Si", "Nb", "Si", "C", "Si", "Si", "C", "C", "C", "C", "Si", "Si", "Si", "C", "Si", "C", "Si", "C", "C", "Si", "C", "C", "C", "Si", "Si", "Si", "Si", "C", "Si", "C", "Si", "C", "Si", "C", "Si", "C", "Si", "C", "Si", "C", "Si", "C", "Si", "C", "Si", "C", "Si", "C", "Si", "C", "Si", "C", "Si", "C", "Si", "C", "Si", "C", "Si", "C", "Si", "C", "Si", "C", "Si", "C", "Si", "C", "Si", "C", "Si", "C", "Si", "C", "Si", "Si", "Si", "C", "C", "C", "C", "Si", "C", "Si", "C", "Si", "Si", "Si", "C", "C", "C", "Si", "Si", "Si", "Nb", "Nb", "Nb", "Nb", "Nb", "Nb", "Ga", "Ga", "Nb", "Nb", "Nb", "Nb", "Nb", "Nb", "Ga", "Ga", "Nb", "Nb", "Nb", "Nb"], "cartesian_positions_angstrom": [[-1.767, 7.02, -16.064], [-4.912, 5.995, -16.046], [-2.647, 4.296, -15.423], [2.084, 4.368, -15.194], [-0.265, 5.833, -14.162], [-0.311, 2.719, -13.907], [-3.241, 6.52, -13.65], [-4.792, 4.298, -13.387], [-2.207, 4.246, -13.053], [1.523, 4.425, -12.497], [-1.45, 6.505, -11.649], [-3.056, 7.572, -11.582], [-4.772, 6.286, -11.575], [-1.594, 2.337, -11.571], [-3.104, 3.43, -11.507], [0.03, 3.217, -11.478], [1.542, 5.412, -10.08], [-1.517, 5.476, -10.029], [-3.064, 8.651, -10.018], [-0.021, 4.352, -10.009], [-3.077, 4.42, -9.96], [-4.637, 5.412, -9.934], [-1.533, 2.169, -8.498], [-0.006, 3.267, -8.469], [-1.526, 6.547, -8.477], [-3.059, 3.272, -8.468], [-3.087, 7.604, -8.464], [1.525, 2.178, -8.445], [-1.538, 1.084, -6.95], [-1.535, 5.451, -6.935], [-4.619, 5.437, -6.918], [-0.004, 4.355, -6.929], [0.001, -0.004, -6.928], [-3.07, 4.356, -6.922], [-1.538, 6.533, -5.388], [-3.075, 3.266, -5.389], [-4.618, 6.528, -5.383], [-3.08, 7.618, -5.389], [-1.538, 2.176, -5.394], [0.0, 3.266, -5.392], [-3.079, 4.354, -3.848], [-1.539, 5.442, -3.848], [-6.157, 4.354, -3.848], [-4.618, 5.442, -3.848], [0.0, 4.354, -3.848], [-1.539, 1.088, -3.848], [-1.539, 6.531, -2.309], [-3.079, 3.265, -2.309], [-4.618, 6.531, -2.309], [-3.079, 7.619, -2.309], [-1.539, 2.177, -2.309], [0.0, 3.265, -2.309], [-3.079, 4.354, -0.77], [-1.539, 5.442, -0.77], [-6.157, 4.354, -0.77], [-4.618, 5.442, -0.77], [0.0, 4.354, -0.77], [-1.539, 1.088, -0.77], [-1.539, 6.531, 0.77], [-3.079, 3.265, 0.77], [-4.618, 6.531, 0.77], [-3.079, 7.619, 0.77], [-1.539, 2.177, 0.77], [0.0, 3.265, 0.77], [-3.079, 4.354, 2.309], [-1.539, 5.442, 2.309], [-6.157, 4.354, 2.309], [-4.618, 5.442, 2.309], [0.0, 4.354, 2.309], [-1.539, 1.088, 2.309], [-1.539, 6.531, 3.848], [-3.079, 3.265, 3.848], [-4.618, 6.531, 3.848], [-3.079, 7.619, 3.848], [-1.539, 2.177, 3.848], [0.0, 3.265, 3.848], [-3.078, 4.359, 5.394], [-1.535, 5.445, 5.394], [-6.154, 4.36, 5.38], [-4.617, 5.45, 5.397], [0.006, 4.36, 5.392], [-1.535, 1.096, 5.38], [-1.527, 2.198, 6.907], [1.546, 2.193, 6.941], [-1.539, 6.537, 6.936], [-3.07, 7.625, 6.912], [-3.074, 3.271, 6.942], [0.006, 3.291, 6.948], [1.567, 5.447, 8.416], [0.012, 0.02, 8.428], [-4.604, 5.434, 8.485], [-3.066, 4.354, 8.489], [-1.552, 5.476, 8.503], [0.005, 4.393, 8.509], [-1.468, 2.189, 9.913], [1.576, 2.193, 10.009], [-3.118, 7.684, 9.954], [0.029, 3.348, 10.034], [-3.024, 3.238, 10.039], [-1.607, 6.596, 10.07], [2.536, 4.286, 11.55], [-2.441, 4.075, 11.651], [-0.055, 5.644, 11.87], [0.093, 2.407, 12.064], [-3.17, 6.269, 12.878], [-4.631, 4.069, 13.192], [1.406, 4.605, 13.876], [-1.548, 3.41, 13.938], [-0.826, 6.167, 14.715], [0.72, 1.897, 14.803], [-3.101, 7.859, 15.61], [-3.163, 4.628, 15.608], [-0.04, 4.072, 16.528], [-1.588, 1.937, 16.53], [-4.634, 5.726, 17.477], [-1.573, 6.828, 17.443], [-2.36, 4.126, 18.286], [2.304, 4.078, 18.286], [-0.042, 5.738, 19.15], [-0.091, 2.514, 19.07], [-3.119, 6.284, 20.149], [-4.604, 4.048, 20.066]]}}], "notes_on_the_results": {"notes": ["at electron barriers under 0.02 eV the Fermi level is inside r²SCAN's own conduction band, whose electrons may hold the barrier up", "the search could add or remove atoms at the chemical potentials given, as if from a reservoir, and the interface energy includes what that gained; had the two crystals been their only source, with pure elements left over, the same cells would give 1.89 J/m², or less if those elements reacted in turn"]}, "run_times": ["structure search with the learned potential PET-MAD (122 atoms): 894 s on 16 vCPUs (AMD EPYC).", "r²SCAN relaxation in our DFT code (122 atoms): 102 s on 16 vCPUs (AMD EPYC).", "r²SCAN single point in our DFT code (122 atoms): 366 s on 16 vCPUs (AMD EPYC)."]}